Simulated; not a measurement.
{"formula": "SrPdBi2", "space_group": "P4/nmm", "property": "Bader charges", "method": {"name": "r²SCAN+rVV10, with Bader's analysis of the density", "program": "our DFT code", "known_error": "In our tests on over 100 crystals, our DFT code's and VASP's mean charges of an element differed by 0.01 e in the median, and by about 0.3 e at most, in perchlorates, where our DFT code's match a calculation with all the electrons."}, "notes": ["Sites are numbered by element in the order of the structure's list, and are given only where an element's atoms differ by 0.05 e or more.", "A Bader charge is not an oxidation state: in a salt it's usually smaller, and in an alloy it also counts how the atoms share the space.", "Our own script averages the atoms' charges, and gives any maximum of the density on a bond between two like atoms of a non-metal or metalloid to those atoms.", "Electrons between the atoms, as in an electride, count as an atom's unless the density has a maximum there.", "The values leave out spin–orbit coupling."], "structure": {"origin_choice": 2, "cell": {"a": 4.683, "c": 10.279}, "sites": [["Sr", "2c", 0.25, 0.25, 0.2428], ["Pd", "2a", 0.75, 0.25, 0], ["Bi", "2b", 0.75, 0.25, 0.5], ["Bi", "2c", 0.25, 0.25, 0.8583]], "relaxed_in": "r²SCAN+rVV10", "starting_structure": "a calculated one from the Alexandria database"}, "values": {"mean_charges_e": {"Sr": 1.37, "Pd": -0.61, "Bi": -0.38}, "charges_of_unlike_sites_e": {"Bi1": -0.58, "Bi2": -0.17}, "mean_basin_volumes_Å3": {"Sr": 19.6, "Pd": 22.0, "Bi": 35.5}}, "ground_state": {"method": "r²SCAN+rVV10", "program": "our DFT code", "energy_above_hull_meV_per_atom": 32, "magnetic_order": "none"}, "run_times": {"this_property": ["Our DFT code, r²SCAN+rVV10 single point with Bader charges (8 atoms, 384 k-points): 28 s on 4 vCPUs (AMD EPYC)."]}}